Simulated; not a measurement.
{"formula": "ZnGaAlTe4", "space_group": "I-4", "property": "refractive index and optical absorption", "method": {"name": "r²SCAN with spin–orbit coupling, by independent particles, with the shift that would give HSE06's gap without the coupling, and without excitons, local fields or phonons", "program": "dft", "known_error": "In our tests it missed 15 measured gaps of compounds of Tl, Pb or Bi by 0.4 eV on average, mostly too low, and eight refractive indices were 4% too high."}, "notes": ["Each transition is smeared by 0.1 eV, which limits how well an onset is placed.", "The onsets share the error of HSE06's gap. In our tests on 150 semiconductors to which it gave 1 to 4 eV, HSE06 missed the measured gap by 0.3 eV on average, and was up to about 1 eV too narrow in ionic ones.", "The remaining notes are on the crystal's structure and ground state.", "The gap in r²SCAN+rVV10 is typically 20 to 30% too narrow, by our tests.", "With spin–orbit coupling a gap in r²SCAN+rVV10 is usually too narrow, so it needn't be nearer the real one than the gap without."], "structure": {"cell": {"a": 5.985, "c": 11.837}, "sites": [["Zn", "2a", 0, 0, 0], ["Ga", "2c", 0, 0.5, 0.25], ["Al", "2b", 0, 0, 0.5], ["Te", "8g", 0.2341, 0.263, 0.6328]], "relaxed_in": "r²SCAN+rVV10", "starting_structure": "a calculated one from the Open Quantum Materials Database"}, "values": {"refractive_index_at_long_wavelengths": 2.83, "electronic_permittivity": 8.02, "refractive_index_at_589_nm": 3.22, "refractive_index_at_589_nm_by_polarisation": {"across c": 3.23, "along c": 3.21}, "birefringence_at_long_wavelengths": 0.007, "birefringence_at_589_nm": 0.019, "abbe_number": null, "onset_of_direct_absorption_at_1_per_μm_eV": 2.35, "onset_above_band_gap_eV": 0.67, "onset_of_direct_absorption_at_10_per_μm_eV": 2.68, "direct_absorption_at_589_nm_per_μm": 0, "efficiency_of_an_ideal_solar_cell_0.5_μm_thick_by_direct_absorption_percent": 10.8}, "ground_state": {"method": "r²SCAN+rVV10", "program": "dft", "energy_above_hull_meV_per_atom": 1, "magnetic_order": "none"}, "notes_on_the_results": {"notes": ["Every transition is moved up by 0.42 eV, which without the coupling would make the least direct gap 2.50 eV, as in HSE06. The coupling narrows r²SCAN's least direct gap by 0.28 eV, to 1.81 eV, which the shift makes 2.22 eV. It narrows r²SCAN's band gap by 0.26 eV, and the same change turns the 1.94 eV in HSE06 into 1.68 eV.", "The polarisations' onsets lie close together: their spread, from where one reaches 1 per μm to where all do, is 0.04 eV.", "Up to 9 eV, the mean ε₂, smoothed, has a peak of 14 at 5.2 eV.", "The mean index rises by 0.5252 from 656 to 486 nm, for an Abbe number of 4.2, which doesn't count, since the crystal absorbs at or near those wavelengths.", "Sunlight (AM1.5G) offers 23.0 mA/cm² above the band gap of 1.68 eV, of which a film 500 nm thick on a mirror, with no reflection at its front, absorbs 8.6 by direct transitions. With only the radiative loss of a perfect absorber with that gap, a film's efficiency would be 10.8%. With so indirect a gap a real film also absorbs with a phonon's help, as silicon does, and could be far more efficient.", "Without the coupling, by the same functional and shift, absorption would reach 1 per μm at 2.57 eV, which is 0.63 eV above its band gap of 1.94 eV; the index at 589 nm would be 3.17; a film's efficiency would be 8.3%."]}, "run_times": {"this_property": ["r²SCAN single point, 2 runs (7 atoms): 8 s (4×4×4 k-mesh) and 10 s (200 k-points) on 4 vCPUs (AMD EPYC).", "r²SCAN single point with band energies, 2 runs (7 atoms, 4×4×4 k-mesh): 13 s (bands at 27 k-points) and 30 s (bands at 62 k-points) on 4 vCPUs (AMD EPYC).", "HSE06 single point with band energies (7 atoms, 75 k-points, bands at 5 k-points): 33 s on 16 vCPUs (AMD EPYC).", "r²SCAN+SOC single point with band energies (7 atoms, 4×4×4 k-mesh, with a search for the band edges over many further k-points): 20 s on 16 vCPUs (AMD EPYC).", "r²SCAN+SOC single point with independent-particle optics (7 atoms, 75 k-points, 4,800-point k-mesh for the optics, 76 empty bands): 86 min on 16 vCPUs (AMD EPYC).", "r²SCAN single point with independent-particle optics (7 atoms, 75 k-points, 4,800-point k-mesh for the optics, 38 empty bands): 3.3 min on 16 vCPUs (AMD EPYC).", "r²SCAN single point with independent-particle optics (7 atoms, 75 k-points, 38 empty bands): 98 s on 4 vCPUs (AMD EPYC).", "Together these used 24 vCPU-hours."]}}